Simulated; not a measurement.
{"fragment": "SiH2I", "formula": "SiH2I", "covered_by": "PF3*, 5 in the cell, or 4.0 a nm²", "face": "tetragonal MoSi₂(112)", "about": "Part of a network of reactions for the thermal atomic layer deposition of MoSi2 on itself. The slab was cut from the crystal at rev-vdW-DF2's lattice (a = 3.215, c = 7.867 Å), and is 8.3 Å thick, with its lowest 57% of atoms held and Si outermost. In rev-vdW-DF2 it had the lowest surface energy of 19 endings of 9 low-index faces that aren't polar, each in its smallest cell, at chemical potentials midway between those of the film's equilibria with its two neighbouring solids. In rev-vdW-DF2's tests of this slab with Cl, CO and an adatom, a finer k-mesh than the energies' moved an energy of adsorption by up to 0.02 eV (1.8%), a wider cell (where the site was the same) by 0.03 eV (2.3%), and more held layers by 0.09 eV (7.4%), where the percentages are of those energies' mean size. Its outer atoms shift off their symmetric places, in patterns that lie within 0.02 eV a cell of one another. The film is taken to be this form of the crystal, though it may grow in another, or be amorphous.", "method": "Plane-wave PAW DFT in our DFT code. rev-vdW-DF2 made the structures and vibrations, from starts that learned potentials proposed, and r²SCAN+rVV10, optB88-vdW and RPBE are single points on those structures. optB88-vdW is close kin to rev-vdW-DF2, so their agreement shows little. RPBE has no dispersion, so it binds large fragments too weakly, to the slab and to each other. A star marks what is adsorbed. Energies are electronic, with no zero-point energy unless they say so. PET-MAD ran with D3 dispersion. The slab is Mo24Si60, with its lowest 48 atoms held, in a cell of 1.24 nm² by 25 Å, with a dipole correction. Its k-mesh is 2×2 shifted for structures and 3×3 for energies, which are extrapolated from a Gaussian smearing of 0.2 eV. Each energy had a search for lower electronic states. rev-vdW-DF2's also tested for a magnet, and the other methods have spin only where it found one. In a bond or a structure the slab's atoms are marked (s) and the layer's (l), and z is from the slab's highest atom under the layer alone. Atoms count as bonded within 1.22 times the sum of their covalent radii plus 0.1 Å, and hollows of different stacking aren't told apart. Wavenumbers are with the slab held still, so by the reduced mass the stretch of a bond to one of its atoms is too low, by up to about half where that atom is much the lighter. The layer is held still too, so the stretch of a heavy atom's bond to one of its light atoms can be several times too low. The layer's copies are spectators, and whatever the equation names is added to them. Every structure has that same count, which stay whole on the slab but are arranged anew, and its energy is taken against the layer alone, as its own search arranged it, which needn't be the lowest way. What is added can squeeze the spectators into the rest of a small cell, which can cost more than on a wide face at this coverage. Only a metal atom that is added, bare or in a complex, may bond to spectators, and not if one of its ligands is their like. Any other bond to one counts as another species, and so as another step. Whether such a layer would form, or last at a process's temperature, isn't tested here.", "the_layer_alone_in_rev-vdW-DF2": {"copies_by_their_bonds": {"P to 1 Si": 3, "P to 1 Mo and 1 Si": 2}}, "known_errors": ["Against 9 binding energies of H, O and small molecules on Ru, Rh and Ir, derived from measurements, the mean absolute error was 0.33 eV (29% of the mean size) in rev-vdW-DF2, 0.49 (43%) in r²SCAN+rVV10, 0.33 (29%) in optB88-vdW and 0.29 (25%) in RPBE. In rev-vdW-DF2, all of them were too strong. RPBE's error is mostly that of NH₃ and two alkanes, which it binds too weakly or not at all. In rev-vdW-DF2, 7 differences between them of over 0.2 eV (0.61 on average) were 25% off, and 100% had the right sign. So rev-vdW-DF2 missed our pass mark (0.2 eV and 25%, with differences under 50% off and 85% right in sign). Trends between faces are barely tested. No measured case had a halogen, a precursor or a large ligand, or was on Mo or a compound.", "That check is of clean faces. Among spectators only two values were checked, water's binding among O on Ru and CO's barrier to burning among O on Rh (with 0.44 of a layer, against the measured 0.5), and the mean absolute error was 0.18 eV (20% of the mean size) in rev-vdW-DF2, 0.33 (37%) in r²SCAN+rVV10, 0.18 (21%) in optB88-vdW and 0.27 (30%) in RPBE. These are too few for a pass.", "A lower arrangement may exist. A fragment that is no step's reactant has seldom had such a start.", "Of 161 random states and tops on covered faces, a search twice as long from another seed found one lower by over 0.1 eV for 29 (18%), by 1.12 eV at most, and only a higher one for 25. It found one for 1 of the 2 that had none.", "In 14 random cases with no spin in the narrower cells, VASP's r²SCAN+rVV10 gave the saddles' heights over their two ends within 0.008 eV of this program's on average (1.0% of their mean size), and 0.04 eV at worst."], "search": "The learned potential PET-MAD relaxed 68 starts, and then 32 changes to the lowest. Some were set aside, as a spectator rose out of contact with the slab (17 starts); a spectator broke up (7 starts); two spectators came within bonding distance (3 starts); it broke up (2 starts). Another learned potential relaxed the lowest again. DFT relaxed 5 of the proposed structures.", "reaction": "SiH4(g) + HI(g) → SiH2I* + 1.5 H2(g)", "its_energy_eV": {"covered": {"rev-vdW-DF2": -1.67, "r²SCAN+rVV10": -1.87, "optB88-vdW": -1.74, "RPBE": -0.89, "range": "0.98 eV, 64% of their mean size (0.20 eV without RPBE)", "signs": "agree"}, "clean": {"rev-vdW-DF2": -1.71, "r²SCAN+rVV10": -1.82, "optB88-vdW": -1.77, "RPBE": -1.13}}, "rise_from_the_clean_face_eV": {"rev-vdW-DF2": 0.05, "r²SCAN+rVV10": -0.05, "optB88-vdW": 0.03, "RPBE": 0.23, "range": "0.28 eV, of values near zero (0.10 eV without RPBE)", "signs": "differ"}, "in_rev-vdW-DF2": {"bonded": "Si to 1 Si", "bonded_on_the_clean_face": "Si to 1 Si", "bonds_to_the_slab_Å": {"Si1–Si(s)": [2.37]}, "own_bonds_Å": {"Si1–H2": 1.49, "Si1–H3": 1.5, "Si1–I4": 2.47}, "bader_charge_e": 0.01, "bader_charges_e": {"Si1": 1.75, "H2": -0.64, "H3": -0.62, "I4": -0.48}, "work_function_eV": {"the_layer_alone": 4.81, "with_it": 4.82}, "wavenumbers_cm-1": "20 36 61 103 248 366 396 637 715 867 2138 2156", "to_the_nearest_spectators_Å": ["H3–F(l) 2.55", "H2–F(l) 2.62", "I4–F(l) 3.38"], "structure_Å": "Si1 0.00 0.00 2.23; H2 -1.23 -0.84 2.27; H3 -0.39 1.42 2.46; I4 1.37 -0.67 4.17; Si(s) 0.90 -0.12 0.03; F(l) -1.02 3.85 2.00; F(l) -1.67 -3.26 3.19; F(l) 3.74 -1.08 1.80"}, "doubts": ["Some of these results are doubtful; see the notes after them."], "notes_on_the_results": {"doubts": ["SiH2I*, with the layer, moves an atom of the slab by about 1.37 Å, so it doesn't simply lie on the face as that was cut.", "In rev-vdW-DF2 2 of 5 starts of SiH2I* didn't stay as they were. The lowest of those bonded to a spectator, or changed or pushed off one, 0.03 eV below the given state, which may be short-lived."]}, "run_times": ["a search for a fragment's layers with the learned potential PET-MAD (112 atoms): 2,084 s on 16 vCPUs (AMD EPYC).", "anneals by molecular dynamics, and relaxations with a learned potential, and not DFT (104 atoms): 115 s on one shared H100.", "relaxations with a learned potential, and not DFT, 2 runs (104 to 108 atoms): 2 s each on one shared H100.", "rev-vdW-DF2 relaxation of a slab in our DFT code, 10 runs (104 to 108 atoms): 89 to 754 s each on 16 vCPUs (AMD EPYC, Intel Xeon).", "rev-vdW-DF2 single point on a slab in our DFT code, with a search for lower electronic states, 5 runs (104 to 108 atoms): 20 to 476 s each on 16 vCPUs (AMD EPYC, Intel Xeon).", "a search for a fragment's poses with the learned potential PET-MAD (88 atoms): 178 s on 16 vCPUs (AMD EPYC).", "a search for a fragment's poses among spectators with the learned potential PET-MAD (108 atoms): 762 s on 16 vCPUs (AMD EPYC).", "r²SCAN+rVV10 single point on a slab in our DFT code, with a search for lower electronic states, 3 runs (104 to 108 atoms): 124 to 154 s each on 16 vCPUs (AMD EPYC).", "optB88-vdW single point on a slab in our DFT code, with a search for lower electronic states, 3 runs (104 to 108 atoms): 57 to 76 s each on 16 vCPUs (AMD EPYC, Intel Xeon).", "RPBE single point on a slab in our DFT code, with a search for lower electronic states, 3 runs (104 to 108 atoms): 51 to 97 s each on 16 vCPUs (AMD EPYC, Intel Xeon).", "rev-vdW-DF2 force constants of an adsorbate by finite differences in our DFT code (108 atoms): 428 s on 16 vCPUs (Intel Xeon)."]}